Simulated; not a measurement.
{"formula": "Cs3GdP2S8", "space_group": "P2_1", "property": "Mössbauer parameters", "of": {"nucleus": "155Gd"}, "method": {"name": "r²SCAN+rVV10", "program": "dft", "known_error": "In our tests its isomer shifts missed 17 measured ones by 0.02 mm/s on average, of a range of 0.7."}, "notes": ["The parameters are for atoms at rest. Velocities are for the γ ray of 86.5 keV. The coupling is eQVzz, for the ground level's tabulated quadrupole moment Q of +1270 mb (Stone, IAEA, INDC(NDS)-0833, 2021).", "The isomer shift is against a source in SmPd₃, from the density at the nucleus by a straight line that is fitted to the measured shifts of 17 sites. Thirteen of those sites are in closely related silicides, and none is in an oxide. In our tests on three metals, Vzz was 0.4 to 1.6 times the measured one.", "Spin–orbit coupling is left out, which can move the gradients at and beside Gd. In our tests it moved some heavy elements' by next to nothing, and Bi's in Bi₂Se₃ by over half.", "The gradients are those of the magnetic state, whose order, uneven filling of the orbitals or slight distortion can give a site a gradient or an asymmetry that the structure's symmetry forbids.", "The remaining notes are on the crystal's structure and ground state.", "The gap in r²SCAN+rVV10 is typically 20 to 30% too narrow, by our tests.", "r²SCAN+rVV10 can choose the wrong magnetic order, or give one to a crystal that really has none."], "caution": "The crystal's structure or ground state is in some doubt; see the notes after the results.", "structure": {"cell": {"a": 9.815, "b": 6.88, "c": 11.68, "beta": 90.17}, "sites": [["Cs", "2a", 0.0984, 0.0001, 0.3417], ["Cs", "2a", 0.1262, 0.5, 0.0799], ["Cs", "2a", 0.3477, 0.504, 0.5535], ["Gd", "2a", 0.3949, 0.9828, 0.8518], ["P", "2a", 0.1433, 0.0037, 0.6882], ["P", "2a", 0.4091, 0.0239, 0.1539], ["S", "2a", 0.0411, 0.5057, 0.387], ["S", "2a", 0.1671, 0.7587, 0.7887], ["S", "2a", 0.173, 0.2397, 0.7936], ["S", "2a", 0.2375, 0.003, 0.055], ["S", "2a", 0.3107, 0.0023, 0.5848], ["S", "2a", 0.4008, 0.26, 0.2605], ["S", "2a", 0.4354, 0.5834, 0.9581], ["S", "2a", 0.4325, 0.777, 0.2487]], "relaxed_in": "r²SCAN+rVV10", "starting_structure": "a guess, made by putting other elements into another crystal's structure, and relaxing or resizing it with learned potentials"}, "values": {"sites": {"Gd": {"isomer_shift_mm_per_s": 0.6, "quadrupole_coupling_mm_per_s": -4.08, "Vzz_1e21_V_per_m2": -9.27, "asymmetry": 0.21, "Vzz_axis": "at 35° to its shortest bond (to S)"}}}, "ground_state": {"method": "r²SCAN+rVV10", "program": "dft", "energy_above_hull_meV_per_atom": 0, "magnetic_order": "ferromagnetic", "kind_of_order_is_decided_in_this_method": false}, "notes_on_the_results": {"notes": ["No hyperfine field is given, since in our tests at Eu and Gd its contact part was 3 to 8 times the whole measured field.", "The remaining notes are on the crystal's structure and ground state.", "The magnetic order is undecided, since the lowest states are too close to rank with confidence.", "The gap depends on the order: in r²SCAN+rVV10 and on the same k-points, another state, with opposed spins and no net moment, has a gap that is 0.08 eV wider."]}, "run_times": {"this_property": ["r²SCAN+rVV10 single point with electric field gradients, 3 runs (28 atoms, 48 k-points, spin-polarised): 3.7 to 34 min each on 16 vCPUs (Intel Xeon), summing to 63 min."]}}